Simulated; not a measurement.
{"formula": "Ag2CuAsS4", "space_group": "I-4", "property": "band gap", "method": {"name": "HSE06, without phonons or spin–orbit coupling, but for the values that name the coupling", "program": "dft", "known_error": "In our tests on 80 compounds of Cu or Ag, HSE06 missed the measured gap by 0.35 eV on average, and was usually too narrow."}, "structure": {"cell": {"a": 5.698, "c": 10.337}, "sites": [["Ag", "2a", 0, 0, 0], ["Ag", "2c", 0, 0.5, 0.25], ["Cu", "2b", 0, 0, 0.5], ["As", "2d", 0, 0.5, 0.75], ["S", "8g", 0.2044, 0.2574, 0.6251]], "relaxed_in": "r²SCAN", "starting_structure": "a calculated one from the Alexandria database"}, "values": {"band_gap_eV": 1.34, "gap_type": "direct", "valence_top_at": "Γ", "conduction_bottom_at": "Γ", "least_direct_gap_eV": 1.34, "band_gap_with_spin_orbit_eV": 1.3}, "ground_state": {"method": "r²SCAN", "program": "dft", "energy_above_hull_meV_per_atom": 13, "band_gap_eV": 0.6, "magnetic_order": "none"}, "notes_on_the_results": {"notes": ["The gap with spin–orbit coupling is HSE06's, less the 0.04 eV that the coupling takes from the gap in r²SCAN on this structure."]}, "run_times": {"this_property": ["HSE06 single point with band energies (8 atoms, 5×5×5 k-mesh, bands at 3 k-points): 52 s on 16 vCPUs (AMD EPYC).", "r²SCAN+SOC single point with band energies (8 atoms, 5×5×5 k-mesh, with a search for the band edges): 71 s on 16 vCPUs (AMD EPYC).", "Together these used 33 vCPU-minutes.", "Of these, the runs added for a study of the band edges with spin–orbit coupling used 19 vCPU-minutes."]}}